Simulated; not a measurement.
{"formula": "Ca3Si8P14", "space_group": "P2_1/c", "property": "infrared spectrum", "method": {"name": "r²SCAN, from the harmonic vibrations at Γ and the Born charges", "program": "dft", "known_error": "In our tests of r²SCAN on 200 measured infrared and Raman lines of 41 crystals, half of the frequencies were within 1.6% and nine in ten within 7%, soft ones worst, but no intensity was compared with a measurement."}, "notes": ["By symmetry, the optical modes are 36Ag + 36Bg, seen in Raman spectra alone; and 38Au + 37Bu, seen in infrared spectra alone.", "Only a few kinds of bond are examined in naming a mode's motion, so it may also stretch others.", "The lines are at their harmonic, transverse frequencies. Stability away from Γ wasn't calculated. Intensities are areas, averaged over directions and for a mole of the formula as it's written. A relative one has the largest as 100, and is null where symmetry forbids the line. Brackets give the direction of the field that is absorbed. Only the main shares of the kinetic energy are given.", "The remaining notes are on the crystal's structure and ground state.", "The gap in r²SCAN is typically 20 to 30% too narrow, by our tests."], "structure": {"cell": {"a": 12.176, "b": 13.566, "c": 6.248, "beta": 90.85}, "sites": [["Ca", "2a", 0, 0, 0], ["Ca", "4e", 0.3322, 0.1542, 0.8254], ["Si", "4e", 0.0834, 0.1872, 0.4632], ["Si", "4e", 0.111, 0.6859, 0.0417], ["Si", "4e", 0.3476, 0.5467, 0.8833], ["Si", "4e", 0.3499, 0.6879, 0.3829], ["P", "4e", 0.141, 0.0537, 0.6422], ["P", "4e", 0.1458, 0.1786, 0.129], ["P", "4e", 0.1628, 0.5471, 0.8732], ["P", "4e", 0.167, 0.6736, 0.3871], ["P", "4e", 0.4088, 0.1031, 0.2876], ["P", "4e", 0.4174, 0.5535, 0.2241], ["P", "4e", 0.4244, 0.6795, 0.7165]], "relaxed_in": "r²SCAN", "starting_structure": "a calculated one from the Materials Project"}, "values": {"infrared_active_lines": 75, "strongest_line_cm-1": 488, "its_intensity_km_per_mol": 821, "total_intensity_km_per_mol": 8435, "highest_polar_longitudinal_frequency_cm-1": 525, "lines": [{"frequency_cm-1": 53, "symmetry": "Au (∥ b)", "relative_intensity": 1, "raman_active": false, "kinetic_energy": "P 58%, Ca 25%, Si 16%"}, {"frequency_cm-1": 80, "symmetry": "Ag", "relative_intensity": null, "raman_active": true, "kinetic_energy": "P 52%, Si 35%"}, {"frequency_cm-1": 81, "symmetry": "Bu (⊥ b)", "relative_intensity": 2, "raman_active": false, "kinetic_energy": "P 53%, Ca 25%, Si 22%"}, {"frequency_cm-1": 82, "symmetry": "Bg", "relative_intensity": null, "raman_active": true, "kinetic_energy": "P 53%, Ca 28%, Si 19%"}, {"frequency_cm-1": 85, "symmetry": "Ag", "relative_intensity": null, "raman_active": true, "kinetic_energy": "Ca 45%, P 36%, Si 20%"}, {"frequency_cm-1": 86, "symmetry": "Au (∥ b)", "relative_intensity": 0, "raman_active": false, "kinetic_energy": "Ca 57%, P 31%"}, {"frequency_cm-1": 89, "symmetry": "Ag", "relative_intensity": null, "raman_active": true, "kinetic_energy": "Ca 39%, P 38%, Si 23%"}, {"frequency_cm-1": 94, "symmetry": "Bu (⊥ b)", "relative_intensity": 6, "raman_active": false, "kinetic_energy": "Ca 73%, P 19%"}, {"frequency_cm-1": 100, "symmetry": "Bg", "relative_intensity": null, "raman_active": true, "kinetic_energy": "Ca 63%, P 29%"}, {"frequency_cm-1": 103, "symmetry": "Au (∥ b)", "relative_intensity": 10, "raman_active": false, "kinetic_energy": "Ca 46%, P 44%"}, {"frequency_cm-1": 106, "symmetry": "Ag", "relative_intensity": null, "raman_active": true, "kinetic_energy": "Ca 42%, P 35%, Si 23%"}, {"frequency_cm-1": 111, "symmetry": "Bu (⊥ b)", "relative_intensity": 6, "raman_active": false, "kinetic_energy": "Ca 63%, P 26%"}, {"frequency_cm-1": 113, "symmetry": "Au (∥ b)", "relative_intensity": 6, "raman_active": false, "kinetic_energy": "Ca 51%, P 39%"}, {"frequency_cm-1": 116, "symmetry": "Ag", "relative_intensity": null, "raman_active": true, "kinetic_energy": "P 64%, Ca 20%, Si 16%"}, {"frequency_cm-1": 117, "symmetry": "Bu (⊥ b)", "relative_intensity": 8, "raman_active": false, "kinetic_energy": "Ca 73%, P 16%"}, {"frequency_cm-1": 118, "symmetry": "Au (∥ b)", "relative_intensity": 10, "raman_active": false, "kinetic_energy": "Ca 58%, P 31%"}, {"frequency_cm-1": 119, "symmetry": "Bg", "relative_intensity": null, "raman_active": true, "kinetic_energy": "Ca 49%, P 36%, Si 15%"}, {"frequency_cm-1": 122, "symmetry": "Au (∥ b)", "relative_intensity": 9, "raman_active": false, "kinetic_energy": "P 41%, Ca 40%, Si 18%"}, {"frequency_cm-1": 123, "symmetry": "Bu (⊥ b)", "relative_intensity": 3, "raman_active": false, "kinetic_energy": "Ca 60%, P 32%"}, {"frequency_cm-1": 126, "symmetry": "Ag", "relative_intensity": null, "raman_active": true, "kinetic_energy": "P 65%, Ca 19%, Si 16%"}, {"frequency_cm-1": 130, "symmetry": "Au (∥ b)", "relative_intensity": 1, "raman_active": false, "kinetic_energy": "P 52%, Ca 37%"}, {"frequency_cm-1": 132, "symmetry": "Bu (⊥ b)", "relative_intensity": 7, "raman_active": false, "kinetic_energy": "P 58%, Si 21%, Ca 21%"}, {"frequency_cm-1": 133, "symmetry": "Bg", "relative_intensity": null, "raman_active": true, "kinetic_energy": "P 70%, Si 23%"}, {"frequency_cm-1": 135, "symmetry": "Bg", "relative_intensity": null, "raman_active": true, "kinetic_energy": "Ca 53%, P 36%"}, {"frequency_cm-1": 136, "symmetry": "Bu (⊥ b)", "relative_intensity": 3, "raman_active": false, "kinetic_energy": "P 50%, Ca 27%, Si 23%"}, {"frequency_cm-1": 136, "symmetry": "Ag", "relative_intensity": null, "raman_active": true, "kinetic_energy": "P 59%, Si 36%"}, {"frequency_cm-1": 143, "symmetry": "Au (∥ b)", "relative_intensity": 0, "raman_active": false, "kinetic_energy": "Ca 49%, P 38%"}, {"frequency_cm-1": 144, "symmetry": "Bg", "relative_intensity": null, "raman_active": true, "kinetic_energy": "P 61%, Si 27%"}, {"frequency_cm-1": 145, "symmetry": "Bu (⊥ b)", "relative_intensity": 5, "raman_active": false, "kinetic_energy": "P 65%, Si 21%"}, {"frequency_cm-1": 149, "symmetry": "Au (∥ b)", "relative_intensity": 14, "raman_active": false, "kinetic_energy": "Ca 53%, P 33%"}, {"frequency_cm-1": 150, "symmetry": "Bg", "relative_intensity": null, "raman_active": true, "kinetic_energy": "P 55%, Si 39%"}, {"frequency_cm-1": 152, "symmetry": "Ag", "relative_intensity": null, "raman_active": true, "kinetic_energy": "P 57%, Ca 26%, Si 17%"}, {"frequency_cm-1": 153, "symmetry": "Bu (⊥ b)", "relative_intensity": 7, "raman_active": false, "kinetic_energy": "P 51%, Ca 27%, Si 22%"}, {"frequency_cm-1": 158, "symmetry": "Bg", "relative_intensity": null, "raman_active": true, "kinetic_energy": "P 72%, Si 21%"}, {"frequency_cm-1": 159, "symmetry": "Ag", "relative_intensity": null, "raman_active": true, "kinetic_energy": "P 60%, Si 36%"}, {"frequency_cm-1": 162, "symmetry": "Ag", "relative_intensity": null, "raman_active": true, "kinetic_energy": "P 81%, Si 18%"}, {"frequency_cm-1": 164, "symmetry": "Au (∥ b)", "relative_intensity": 0, "raman_active": false, "kinetic_energy": "P 58%, Ca 28%"}, {"frequency_cm-1": 166, "symmetry": "Bg", "relative_intensity": null, "raman_active": true, "kinetic_energy": "P 82%, Si 15%"}, {"frequency_cm-1": 167, "symmetry": "Bu (⊥ b)", "relative_intensity": 8, "raman_active": false, "kinetic_energy": "P 53%, Si 29%, Ca 17%"}, {"frequency_cm-1": 168, "symmetry": "Bg", "relative_intensity": null, "raman_active": true, "kinetic_energy": "P 46%, Si 43%"}, {"frequency_cm-1": 173, "symmetry": "Bu (⊥ b)", "relative_intensity": 32, "raman_active": false, "kinetic_energy": "P 61%, Si 23%, Ca 16%"}, {"frequency_cm-1": 173, "symmetry": "Au (∥ b)", "relative_intensity": 0, "raman_active": false, "kinetic_energy": "P 59%, Si 29%"}, {"frequency_cm-1": 174, "symmetry": "Ag", "relative_intensity": null, "raman_active": true, "kinetic_energy": "P 67%, Si 30%"}, {"frequency_cm-1": 177, "symmetry": "Bu (⊥ b)", "relative_intensity": 0, "raman_active": false, "kinetic_energy": "P 48%, Si 26%, Ca 26%"}, {"frequency_cm-1": 177, "symmetry": "Bg", "relative_intensity": null, "raman_active": true, "kinetic_energy": "P 76%, Si 23%"}, {"frequency_cm-1": 181, "symmetry": "Bg", "relative_intensity": null, "raman_active": true, "kinetic_energy": "P 62%, Si 32%"}, {"frequency_cm-1": 181, "symmetry": "Au (∥ b)", "relative_intensity": 4, "raman_active": false, "kinetic_energy": "Si 58%, P 28%"}, {"frequency_cm-1": 185, "symmetry": "Au (∥ b)", "relative_intensity": 0, "raman_active": false, "kinetic_energy": "P 61%, Si 29%"}, {"frequency_cm-1": 186, "symmetry": "Ag", "relative_intensity": null, "raman_active": true, "kinetic_energy": "P 38%, Ca 36%, Si 26%"}, {"frequency_cm-1": 189, "symmetry": "Bu (⊥ b)", "relative_intensity": 14, "raman_active": false, "kinetic_energy": "P 55%, Si 28%, Ca 17%"}, {"frequency_cm-1": 194, "symmetry": "Ag", "relative_intensity": null, "raman_active": true, "kinetic_energy": "P 72%, Si 22%"}, {"frequency_cm-1": 195, "symmetry": "Bg", "relative_intensity": null, "raman_active": true, "kinetic_energy": "P 71%, Si 25%"}, {"frequency_cm-1": 195, "symmetry": "Bu (⊥ b)", "relative_intensity": 6, "raman_active": false, "kinetic_energy": "P 67%, Si 25%"}, {"frequency_cm-1": 200, "symmetry": "Au (∥ b)", "relative_intensity": 0, "raman_active": false, "kinetic_energy": "P 74%, Si 19%"}, {"frequency_cm-1": 201, "symmetry": "Ag", "relative_intensity": null, "raman_active": true, "kinetic_energy": "P 71%, Si 28%"}, {"frequency_cm-1": 208, "symmetry": "Bg", "relative_intensity": null, "raman_active": true, "kinetic_energy": "P 66%, Si 29%"}, {"frequency_cm-1": 211, "symmetry": "Ag", "relative_intensity": null, "raman_active": true, "kinetic_energy": "P 64%, Si 35%"}, {"frequency_cm-1": 212, "symmetry": "Au (∥ b)", "relative_intensity": 6, "raman_active": false, "kinetic_energy": "P 57%, Ca 24%, Si 19%"}, {"frequency_cm-1": 215, "symmetry": "Au (∥ b)", "relative_intensity": 9, "raman_active": false, "kinetic_energy": "P 55%, Si 29%, Ca 16%"}, {"frequency_cm-1": 215, "symmetry": "Bu (⊥ b)", "relative_intensity": 13, "raman_active": false, "kinetic_energy": "P 59%, Si 35%"}, {"frequency_cm-1": 216, "symmetry": "Bu (⊥ b)", "relative_intensity": 4, "raman_active": false, "kinetic_energy": "P 54%, Si 25%, Ca 22%"}, {"frequency_cm-1": 217, "symmetry": "Bg", "relative_intensity": null, "raman_active": true, "kinetic_energy": "P 57%, Si 25%, Ca 17%"}, {"frequency_cm-1": 218, "symmetry": "Ag", "relative_intensity": null, "raman_active": true, "kinetic_energy": "P 60%, Si 36%"}, {"frequency_cm-1": 226, "symmetry": "Bu (⊥ b)", "relative_intensity": 21, "raman_active": false, "kinetic_energy": "P 66%, Ca 17%, Si 17%"}, {"frequency_cm-1": 230, "symmetry": "Ag", "relative_intensity": null, "raman_active": true, "kinetic_energy": "P 66%, Si 30%"}, {"frequency_cm-1": 232, "symmetry": "Au (∥ b)", "relative_intensity": 6, "raman_active": false, "kinetic_energy": "P 75%, Si 20%"}, {"frequency_cm-1": 234, "symmetry": "Bg", "relative_intensity": null, "raman_active": true, "kinetic_energy": "P 60%, Si 35%"}, {"frequency_cm-1": 235, "symmetry": "Bu (⊥ b)", "relative_intensity": 8, "raman_active": false, "kinetic_energy": "P 67%, Si 23%"}, {"frequency_cm-1": 239, "symmetry": "Ag", "relative_intensity": null, "raman_active": true, "kinetic_energy": "P 70%, Si 28%"}, {"frequency_cm-1": 240, "symmetry": "Au (∥ b)", "relative_intensity": 0, "raman_active": false, "kinetic_energy": "P 63%, Si 19%, Ca 18%"}, {"frequency_cm-1": 241, "symmetry": "Bg", "relative_intensity": null, "raman_active": true, "kinetic_energy": "P 69%, Si 30%"}, {"frequency_cm-1": 247, "symmetry": "Ag", "relative_intensity": null, "raman_active": true, "kinetic_energy": "P 63%, Ca 28%"}, {"frequency_cm-1": 248, "symmetry": "Bu (⊥ b)", "relative_intensity": 21, "raman_active": false, "kinetic_energy": "P 64%, Si 27%"}, {"frequency_cm-1": 253, "symmetry": "Au (∥ b)", "relative_intensity": 1, "raman_active": false, "kinetic_energy": "P 62%, Si 22%, Ca 16%"}, {"frequency_cm-1": 255, "symmetry": "Bg", "relative_intensity": null, "raman_active": true, "kinetic_energy": "P 67%, Si 19%"}, {"frequency_cm-1": 259, "symmetry": "Bu (⊥ b)", "relative_intensity": 31, "raman_active": false, "kinetic_energy": "P 58%, Ca 29%"}, {"frequency_cm-1": 260, "symmetry": "Au (∥ b)", "relative_intensity": 0, "raman_active": false, "kinetic_energy": "P 59%, Si 39%"}, {"frequency_cm-1": 265, "symmetry": "Bg", "relative_intensity": null, "raman_active": true, "kinetic_energy": "P 73%, Si 23%"}, {"frequency_cm-1": 270, "symmetry": "Au (∥ b)", "relative_intensity": 3, "raman_active": false, "kinetic_energy": "P 66%, Si 19%"}, {"frequency_cm-1": 288, "symmetry": "Bu (⊥ b)", "relative_intensity": 8, "raman_active": false, "kinetic_energy": "P 89%"}, {"frequency_cm-1": 289, "symmetry": "Ag", "relative_intensity": null, "raman_active": true, "kinetic_energy": "P 91%"}, {"frequency_cm-1": 313, "symmetry": "Ag", "relative_intensity": null, "raman_active": true, "kinetic_energy": "P 91%"}, {"frequency_cm-1": 318, "symmetry": "Bu (⊥ b)", "relative_intensity": 31, "raman_active": false, "kinetic_energy": "P 85%"}, {"frequency_cm-1": 320, "symmetry": "Au (∥ b)", "relative_intensity": 5, "raman_active": false, "kinetic_energy": "P 93%"}, {"frequency_cm-1": 323, "symmetry": "Bg", "relative_intensity": null, "raman_active": true, "kinetic_energy": "P 92%"}, {"frequency_cm-1": 342, "symmetry": "Ag", "relative_intensity": null, "raman_active": true, "kinetic_energy": "P 90%", "motion": "stretches Si–P"}, {"frequency_cm-1": 345, "symmetry": "Au (∥ b)", "relative_intensity": 0, "raman_active": false, "kinetic_energy": "P 83%, Si 16%"}, {"frequency_cm-1": 347, "symmetry": "Bg", "relative_intensity": null, "raman_active": true, "kinetic_energy": "P 84%, Si 16%"}, {"frequency_cm-1": 349, "symmetry": "Bu (⊥ b)", "relative_intensity": 2, "raman_active": false, "kinetic_energy": "P 89%", "motion": "stretches Si–P"}, {"frequency_cm-1": 357, "symmetry": "Bg", "relative_intensity": null, "raman_active": true, "kinetic_energy": "P 92%"}, {"frequency_cm-1": 362, "symmetry": "Au (∥ b)", "relative_intensity": 0, "raman_active": false, "kinetic_energy": "P 92%", "motion": "stretches Si–P"}, {"frequency_cm-1": 371, "symmetry": "Ag", "relative_intensity": null, "raman_active": true, "kinetic_energy": "P 66%, Si 34%", "motion": "stretches Si–P"}, {"frequency_cm-1": 384, "symmetry": "Bu (⊥ b)", "relative_intensity": 18, "raman_active": false, "kinetic_energy": "P 61%, Si 38%"}, {"frequency_cm-1": 390, "symmetry": "Au (∥ b)", "relative_intensity": 0, "raman_active": false, "kinetic_energy": "P 80%, Si 20%", "motion": "stretches Si–P"}, {"frequency_cm-1": 391, "symmetry": "Bg", "relative_intensity": null, "raman_active": true, "kinetic_energy": "P 79%, Si 21%", "motion": "stretches Si–P"}, {"frequency_cm-1": 409, "symmetry": "Bu (⊥ b)", "relative_intensity": 11, "raman_active": false, "kinetic_energy": "P 82%, Si 17%", "motion": "stretches P–P"}, {"frequency_cm-1": 411, "symmetry": "Au (∥ b)", "relative_intensity": 2, "raman_active": false, "kinetic_energy": "P 86%", "motion": "stretches P–P"}, {"frequency_cm-1": 415, "symmetry": "Bg", "relative_intensity": null, "raman_active": true, "kinetic_energy": "P 86%", "motion": "stretches P–P"}, {"frequency_cm-1": 415, "symmetry": "Ag", "relative_intensity": null, "raman_active": true, "kinetic_energy": "P 79%, Si 21%", "motion": "stretches P–P"}, {"frequency_cm-1": 436, "symmetry": "Bg", "relative_intensity": null, "raman_active": true, "kinetic_energy": "Si 65%, P 35%", "motion": "stretches Si–P"}, {"frequency_cm-1": 437, "symmetry": "Bu (⊥ b)", "relative_intensity": 15, "raman_active": false, "kinetic_energy": "P 58%, Si 42%", "motion": "stretches Si–P"}, {"frequency_cm-1": 440, "symmetry": "Ag", "relative_intensity": null, "raman_active": true, "kinetic_energy": "P 59%, Si 41%", "motion": "stretches Si–P"}, {"frequency_cm-1": 442, "symmetry": "Au (∥ b)", "relative_intensity": 0, "raman_active": false, "kinetic_energy": "Si 65%, P 35%", "motion": "stretches Si–P"}, {"frequency_cm-1": 454, "symmetry": "Au (∥ b)", "relative_intensity": 12, "raman_active": false, "kinetic_energy": "Si 51%, P 49%", "motion": "stretches Si–P"}, {"frequency_cm-1": 454, "symmetry": "Bu (⊥ b)", "relative_intensity": 18, "raman_active": false, "kinetic_energy": "P 66%, Si 34%", "motion": "stretches Si–P and P–P"}, {"frequency_cm-1": 455, "symmetry": "Ag", "relative_intensity": null, "raman_active": true, "kinetic_energy": "P 73%, Si 27%", "motion": "stretches P–P and Si–P"}, {"frequency_cm-1": 455, "symmetry": "Bg", "relative_intensity": null, "raman_active": true, "kinetic_energy": "Si 51%, P 49%", "motion": "stretches Si–P"}, {"frequency_cm-1": 458, "symmetry": "Bg", "relative_intensity": null, "raman_active": true, "kinetic_energy": "P 74%, Si 26%", "motion": "stretches P–P and Si–P"}, {"frequency_cm-1": 460, "symmetry": "Au (∥ b)", "relative_intensity": 3, "raman_active": false, "kinetic_energy": "P 82%, Si 18%", "motion": "stretches P–P"}, {"frequency_cm-1": 461, "symmetry": "Ag", "relative_intensity": null, "raman_active": true, "kinetic_energy": "Si 52%, P 48%", "motion": "stretches Si–P"}, {"frequency_cm-1": 464, "symmetry": "Au (∥ b)", "relative_intensity": 1, "raman_active": false, "kinetic_energy": "Si 58%, P 42%", "motion": "stretches Si–P"}, {"frequency_cm-1": 464, "symmetry": "Bu (⊥ b)", "relative_intensity": 31, "raman_active": false, "kinetic_energy": "Si 50%, P 49%", "motion": "stretches Si–P"}, {"frequency_cm-1": 465, "symmetry": "Bu (⊥ b)", "relative_intensity": 55, "raman_active": false, "kinetic_energy": "P 57%, Si 43%", "motion": "stretches Si–P"}, {"frequency_cm-1": 465, "symmetry": "Bg", "relative_intensity": null, "raman_active": true, "kinetic_energy": "Si 59%, P 41%", "motion": "stretches Si–P"}, {"frequency_cm-1": 466, "symmetry": "Ag", "relative_intensity": null, "raman_active": true, "kinetic_energy": "P 54%, Si 46%", "motion": "stretches Si–P"}, {"frequency_cm-1": 467, "symmetry": "Bg", "relative_intensity": null, "raman_active": true, "kinetic_energy": "Si 51%, P 49%", "motion": "stretches Si–P"}, {"frequency_cm-1": 471, "symmetry": "Au (∥ b)", "relative_intensity": 71, "raman_active": false, "kinetic_energy": "Si 70%, P 30%", "motion": "stretches Si–P"}, {"frequency_cm-1": 472, "symmetry": "Ag", "relative_intensity": null, "raman_active": true, "kinetic_energy": "Si 51%, P 49%", "motion": "stretches Si–P"}, {"frequency_cm-1": 472, "symmetry": "Au (∥ b)", "relative_intensity": 54, "raman_active": false, "kinetic_energy": "Si 53%, P 47%", "motion": "stretches Si–P"}, {"frequency_cm-1": 475, "symmetry": "Bg", "relative_intensity": null, "raman_active": true, "kinetic_energy": "Si 57%, P 43%", "motion": "stretches Si–P"}, {"frequency_cm-1": 480, "symmetry": "Bu (⊥ b)", "relative_intensity": 45, "raman_active": false, "kinetic_energy": "Si 65%, P 35%", "motion": "stretches Si–P"}, {"frequency_cm-1": 481, "symmetry": "Bu (⊥ b)", "relative_intensity": 9, "raman_active": false, "kinetic_energy": "Si 57%, P 42%", "motion": "stretches Si–P"}, {"frequency_cm-1": 482, "symmetry": "Au (∥ b)", "relative_intensity": 0, "raman_active": false, "kinetic_energy": "Si 64%, P 35%", "motion": "stretches Si–P"}, {"frequency_cm-1": 483, "symmetry": "Bg", "relative_intensity": null, "raman_active": true, "kinetic_energy": "Si 74%, P 26%", "motion": "stretches Si–P"}, {"frequency_cm-1": 483, "symmetry": "Ag", "relative_intensity": null, "raman_active": true, "kinetic_energy": "Si 55%, P 45%", "motion": "stretches Si–P"}, {"frequency_cm-1": 485, "symmetry": "Bg", "relative_intensity": null, "raman_active": true, "kinetic_energy": "Si 60%, P 40%", "motion": "stretches Si–P"}, {"frequency_cm-1": 486, "symmetry": "Bu (⊥ b)", "relative_intensity": 40, "raman_active": false, "kinetic_energy": "Si 59%, P 41%", "motion": "stretches Si–P"}, {"frequency_cm-1": 488, "symmetry": "Ag", "relative_intensity": null, "raman_active": true, "kinetic_energy": "Si 64%, P 36%", "motion": "stretches Si–P"}, {"frequency_cm-1": 488, "symmetry": "Bu (⊥ b)", "relative_intensity": 14, "raman_active": false, "kinetic_energy": "Si 58%, P 42%", "motion": "stretches Si–P"}, {"frequency_cm-1": 488, "symmetry": "Au (∥ b)", "relative_intensity": 100, "raman_active": false, "kinetic_energy": "Si 67%, P 33%", "motion": "stretches Si–P"}, {"frequency_cm-1": 489, "symmetry": "Ag", "relative_intensity": null, "raman_active": true, "kinetic_energy": "Si 69%, P 31%", "motion": "stretches Si–P"}, {"frequency_cm-1": 490, "symmetry": "Bu (⊥ b)", "relative_intensity": 30, "raman_active": false, "kinetic_energy": "Si 54%, P 46%", "motion": "stretches Si–P"}, {"frequency_cm-1": 490, "symmetry": "Ag", "relative_intensity": null, "raman_active": true, "kinetic_energy": "Si 56%, P 44%", "motion": "stretches Si–P"}, {"frequency_cm-1": 493, "symmetry": "Au (∥ b)", "relative_intensity": 11, "raman_active": false, "kinetic_energy": "Si 55%, P 45%", "motion": "stretches Si–P"}, {"frequency_cm-1": 494, "symmetry": "Bg", "relative_intensity": null, "raman_active": true, "kinetic_energy": "Si 56%, P 44%", "motion": "stretches Si–P"}, {"frequency_cm-1": 496, "symmetry": "Ag", "relative_intensity": null, "raman_active": true, "kinetic_energy": "Si 56%, P 44%", "motion": "stretches Si–P"}, {"frequency_cm-1": 496, "symmetry": "Bu (⊥ b)", "relative_intensity": 67, "raman_active": false, "kinetic_energy": "Si 58%, P 42%", "motion": "stretches Si–P"}, {"frequency_cm-1": 500, "symmetry": "Au (∥ b)", "relative_intensity": 0, "raman_active": false, "kinetic_energy": "Si 62%, P 38%", "motion": "stretches Si–P"}, {"frequency_cm-1": 501, "symmetry": "Au (∥ b)", "relative_intensity": 0, "raman_active": false, "kinetic_energy": "Si 56%, P 44%", "motion": "stretches Si–P"}, {"frequency_cm-1": 501, "symmetry": "Bg", "relative_intensity": null, "raman_active": true, "kinetic_energy": "Si 60%, P 40%", "motion": "stretches Si–P"}, {"frequency_cm-1": 502, "symmetry": "Ag", "relative_intensity": null, "raman_active": true, "kinetic_energy": "Si 52%, P 48%", "motion": "stretches Si–P"}, {"frequency_cm-1": 505, "symmetry": "Bu (⊥ b)", "relative_intensity": 6, "raman_active": false, "kinetic_energy": "Si 52%, P 48%", "motion": "stretches Si–P"}, {"frequency_cm-1": 506, "symmetry": "Bg", "relative_intensity": null, "raman_active": true, "kinetic_energy": "Si 58%, P 42%", "motion": "stretches Si–P"}, {"frequency_cm-1": 509, "symmetry": "Au (∥ b)", "relative_intensity": 16, "raman_active": false, "kinetic_energy": "Si 57%, P 43%", "motion": "stretches Si–P"}, {"frequency_cm-1": 510, "symmetry": "Bg", "relative_intensity": null, "raman_active": true, "kinetic_energy": "Si 56%, P 44%", "motion": "stretches Si–P"}, {"frequency_cm-1": 518, "symmetry": "Bu (⊥ b)", "relative_intensity": 60, "raman_active": false, "kinetic_energy": "Si 65%, P 35%", "motion": "stretches Si–P"}, {"frequency_cm-1": 524, "symmetry": "Ag", "relative_intensity": null, "raman_active": true, "kinetic_energy": "Si 65%, P 35%", "motion": "stretches Si–P"}]}, "ground_state": {"method": "r²SCAN", "program": "dft", "energy_above_hull_meV_per_atom": 0, "magnetic_order": "none"}, "notes_on_the_results": {"notes": ["The Born charges, as means over directions and each element's atoms, are 2.63 for Ca, 1.81 for Si and −1.60 for P. A line's dipole needn't follow from the mean Born charges, since their principal values run from 2.13 to 3.06 for Ca, from 0.51 to 2.48 for Si and from −2.88 to −0.68 for P."]}, "run_times": {"this_property": ["r²SCAN DFPT Γ-point phonons, permittivity and Born charges with their ground state (50 atoms, 20 k-points, further k-points of its own for the field's response): 7.1 min on 16 vCPUs (AMD EPYC)."]}}